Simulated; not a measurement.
{"formula": "CaTiO3", "space_group": "Imma", "property": "effective masses", "method": {"name": "r²SCAN without spin–orbit coupling or phonons, as the bare bands' conductivity masses, averaged over each edge's carriers at 300 K", "program": "The DFT code and BoltzTraP2 26.3.1", "known_error": "In our tests against HSE06 with spin–orbit coupling, r²SCAN's mean masses were 8% off for the electrons of 12 semiconductors and 13% off for the holes of nine, which were mostly too light."}, "notes": ["A carrier's mass is the harmonic mean over directions.", "The distance to the next band is the least at one k-point, among the states within 0.1 eV of the edge.", "Coordinates of k are in the reciprocal axes of the conventional cell.", "The remaining notes are on the crystal's structure and ground state.", "The gap in r²SCAN is typically 20 to 30% too narrow, by our tests."], "structure": {"cell": {"a": 5.422, "b": 7.601, "c": 5.431}, "sites": [["Ca", "4e", 0, 0.25, 0.4881], ["Ti", "4a", 0, 0, 0], ["O", "4e", 0, 0.25, 0.9159], ["O", "8g", 0.25, 0.0456, 0.25]], "relaxed_in": "r²SCAN", "starting_structure": "a calculated one from the Materials Project"}, "values": {"electron_mass_mₑ": 0.83, "electron_masses_by_direction_mₑ": {"along a": 0.51, "along c": 0.66, "along b": 9.1}, "electron_density_of_states_mass_mₑ": 1.6, "effective_density_of_conduction_states_at_300_K_per_cm3": 5.1e+19, "conduction_bottom_at": "Γ", "distance_to_the_next_conduction_band_eV": 0.03, "hole_mass_mₑ": 1.8, "hole_masses_by_direction_mₑ": {"along a": 1.2, "along c": 1.3, "along b": 19}, "hole_density_of_states_mass_mₑ": 3.6, "effective_density_of_valence_states_at_300_K_per_cm3": 1.7e+20, "valence_top_at": "zone-boundary point k = (0, 1, 0)", "distance_to_the_next_valence_band_eV": 0.13}, "ground_state": {"method": "r²SCAN", "program": "dft", "energy_above_hull_meV_per_atom": 12, "magnetic_order": "none"}, "notes_on_the_results": {"notes": ["The remaining notes are on the crystal's structure and ground state.", "The crystal lies 12 meV per atom above another structure of this formula, a measured one (COD 1567488) in space group Pnma."]}, "run_times": {"this_property": ["r²SCAN single point with band energies, 2 runs (10 atoms, 72 k-points): 7 s (bands at 1 k-point) and 21 s (bands at 95 k-points) on 4 vCPUs (AMD EPYC).", "r²SCAN single point with band energies, 4 runs (10 atoms, 72 k-points): from 8 s (bands at 273 k-points) to 11 s (bands at 320 k-points) on 16 vCPUs (AMD EPYC), summing to 37 s.", "BoltzTraP2, band interpolation and Boltzmann transport (10 atoms, 9 bands, 596 irreducible k-points): 13 s on 4 vCPUs (AMD EPYC).", "Together these used 13 vCPU-minutes."]}}